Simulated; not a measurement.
{"formula": "DyAl", "space_group": "Pm-3m", "property": "optical response and colour of a metal", "method": {"name": "r²SCAN", "program": "our DFT code", "known_error": "In our tests on 21 metals, its reflectance near 633 nm missed the measured one by 4 percentage points in the median, but by 19 to 28 in copper, TiN and AuAl₂, and in an earlier test by 38 in VN."}, "notes": ["The spectrum is that of independent particles, without local fields or spin–orbit coupling. The free electrons' damping isn't calculated, but taken as 0.1 eV. The transitions between bands are smeared by 0.1 eV, and their lifetimes, which would smooth peaks and dips, are left out.", "A reflectance is a flat surface's at normal incidence, and the colour is that of its mirror reflection in daylight. They and ε are means over polarisations. The film is free-standing and has that mean ε, and the sunlight is AM1.5G. The sphere is far smaller than the wavelength, and a value for a range is a mean over photon energy. The dip is the lowest clear local minimum from 390 to 750 nm, and its place is only rough.", "The 4f electrons of Dy are held in the core, so every transition from or to them is missing.", "The lowest plasmon is taken as the first energy at which ε₁ rises through zero with an ε₂ under 2, or under 5 if that zero is sharp. The strongest peak of energy loss can lie far higher. Over 8 eV ε₁ often grazes zero, so the plasmon can be many eV wide, and another zero could have counted. Its energy hasn't been tested against measurement.", "The remaining notes are on the crystal's structure and ground state.", "A real form can lie above another if it is made at high pressure or temperature. DFT can also misrank two forms, as r²SCAN puts rutile above anatase, and hcp Co above bcc.", "Dy is calculated as trivalent, with its 4f electrons held in the core, so their moment and levels are left out. Its PAW file is pslibrary's, regenerated with an added f projector that was set by agreement with VASP."], "structure": {"cell": {"a": 3.583}, "sites": [["Dy", "1a", 0, 0, 0], ["Al", "1b", 0.5, 0.5, 0.5]], "relaxed_in": "r²SCAN", "starting_structure": "a calculated one from the Materials Project"}, "values": {"unscreened_plasma_energy_of_free_electrons_eV": 3.89, "lowest_plasmon_eV": 13.85, "interband_onset_eV": 0.47, "reflectance_percent": {"450 nm": 58, "550 nm": 65, "633 nm": 62, "650 nm": 62}, "permittivity_at_633_nm": {"ε1": -1.0, "ε2": 34}, "dip_in_reflectance": {"wavelength_nm": 450, "reflectance_percent": 58}, "interband_ε2": {"0.5 eV": 1.5, "0.75 eV": 7.6, "1 eV": 12, "1.25 eV": 27, "1.5 eV": 44, "2 eV": 33, "3 eV": 17, "5 eV": 4.7}, "plasmonic_quality_−ε1/ε2_at_633_nm": 0.03, "colour_CIELAB": {"L*": 84, "a*": -3, "b*": 4, "C*": 5}, "sunlight_absorbed_by_an_opaque_piece_percent": 41, "daylight_through_a_10_nm_film_percent": 15, "absorption_of_a_small_sphere_in_water_um2_per_um3": {"400 to 700 nm": 12, "700 to 1350 nm": 2.5}, "mean_interband_ε2_from_800_to_2500_nm": 18}, "ground_state": {"method": "r²SCAN", "program": "our DFT code", "energy_above_hull_meV_per_atom": 37, "magnetic_order_without_4f_moments": "none"}, "notes_on_the_results": {"notes": ["The mean ε₁ first rises through zero at 0.64 eV, but with an ε₂ of 11 that is too damped to count as a plasmon. The lowest zero that is sharp, or has little loss, is the plasmon at 13.85 eV.", "Up to 8 eV, the mean ε₂ of the transitions between bands has local peaks of 45 at 1.6 eV, 13 at 3.9 eV and 6.0 at 7.0 eV. It first reaches 1 at 0.47 eV. A clear window, in which it stays under 1 just above the plasmon, is looked for only where the plasmon lies under 5 eV.", "Between 0.5 and 5 eV, a small sphere of it in water absorbs with its most prominent peak at 3.64 eV, where its cross-section for each volume is 42 μm² per μm³ and ε is −4.1 + 9.2i. By 5 eV that cross-section has risen further, to 113. The sphere's plasmon needs ε₁ near −3.5 and a small ε₂.", "The remaining notes are on the crystal's structure and ground state.", "The crystal lies 37 meV per atom above another structure of this formula, one from the Materials Project in space group Pbcm."]}, "run_times": {"this_property": ["Our DFT code, r²SCAN single point with independent-particle optics (2 atoms, 1,372 k-points, 27 bands, k·p interpolation between the k-points): 13 s on 4 vCPUs (AMD EPYC)."]}}